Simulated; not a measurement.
{"material": "SrGe on diamond(001)", "family": "contacts to diamond", "design": {"semiconductor": "diamond", "face": "(001)", "contact": "SrGe", "termination": null}, "name": "SrGe on diamond(001)", "semiconductor": "diamond", "semiconductor_face": "(001)", "contact": "SrGe", "contact_structure": "relaxed from COD 2311053", "contact_space_group": "Cmcm", "spin": "none, so any magnetic order is left out", "terminating_element": null, "segregated_element": null, "method": "Periodic cells of alternating semiconductor and contact, each with two interfaces and its own orientation of the contact, which takes the strain. The learned potential PET-MAD chose each cell's endings and arrangement. Our DFT code then relaxed all but the semiconductor's middle in r²SCAN (PAW, 480 eV). A barrier joins r²SCAN's Fermi level to the bulk's HSE06 band edges through the electrostatic potential in that middle, with spin–orbit coupling in the valence edge. It and the interface energy are means of the cell's two interfaces. The interface energy is against the bulk semiconductor and the strained contact, whose strain energy is the learned potential's, at the chemical potentials given, which are in the middle of any range that is left free, and against the pure element for any added atoms. That with no reservoir has each cell at the potentials that favour it least, of those that the two crystals allow. A relaxation has settled once its forces are under 0.12 eV/Å and the next step promises under 0.03 eV, or once they are under 0.35 eV/Å and two steps have gained under 0.03 eV.", "check_against_measurements": {"summary": "This method failed its comparison with measurements on such contacts. Against published hole barriers of 38 contacts on bare or terminated diamond, it was 0.62 eV off (root mean square), and 0.31 eV too high on average. The difference between two contacts or terminations was 0.66 eV off, which ties with the 0.67 eV of predicting none. Compounds and interface energies are unchecked. That comparison came before terminated faces were made to keep their order, and a rerun of most of those cases was no better. The calculated gap is 5.30 eV, against a measured 5.47 (as quoted by Baumann and Nemanich, Journal of Applied Physics 83, 2072, 1998). So these values are this method's, and aren't known to be a real contact's.", "properties": {}}, "notes": ["with one cell, the barrier is that of the arrangement found, and another search could give a different one", "every interface is clean and at 0 K; the search lets the outer 3 to 4 Å of each crystal mix, which for a reactive metal can take up most or all of the contact, as that may be only 11 Å thick", "the search is short and can miss the lowest arrangement, and the barriers have no image lowering or band bending", "the k-mesh is shifted to leave out the zone's centre, so states at a band's very edge aren't sampled; a negative barrier means that the Fermi level lies in the band, and its size is rough", "VASP supplied the band edges' small steps from the k-mesh to the true extrema, and the spin–orbit shift"], "electron_barrier_eV": 4.07, "hole_barrier_eV": 1.22, "hse06_band_gap_eV": 5.3, "interface_energy_J_per_m2": 4.21, "interface_energy_with_no_reservoir_J_per_m2": 4.36, "values_are": "means over the cells", "cells_without_a_result": 0, "barrier_standard_error_eV": 0.14, "barrier_standard_error_is": "from the 0.14 eV by which such a contact's cells usually scatter", "chemical_potentials_against_the_elements_eV": {"C": 0.0, "Sr": -0.73, "Ge": -0.73}, "cells": [{"contact_face": "(021)", "contact_strains_percent": [6.9, 4.2], "area_angstrom2": 38.0, "formula": "C117Ge9Sr8", "electron_barrier_eV": 4.07, "hole_barrier_eV": 1.22, "interface_energy_J_per_m2": 4.21, "k_mesh": [6, 4, 1], "largest_force_eV_per_angstrom": 0.304, "relaxation_settled": true, "thickest_mixed_layer_angstrom": 0.0, "contact_atoms": 17, "contact_atoms_over_3.6_angstrom_from_the_semiconductors": 10, "structure_from_the_learned_potential": {"lattice_angstrom": [[-5.035, 0.0, 0.0], [-2.518, -7.553, 0.0], [-0.626, 0.917, 31.137]], "species": ["Ge", "Sr", "Sr", "Ge", "Ge", "C", "C", "C", "C", "C", "C", "C", "C", "C", "C", "C", "C", "C", "C", "C", "C", "C", "C", "C", "C", "C", "C", "C", "C", "C", "C", "C", "C", "C", "C", "C", "C", "C", "C", "C", "C", "C", "C", "C", "C", "C", "C", "C", "C", "C", "C", "C", "C", "C", "C", "C", "C", "C", "C", "C", "C", "C", "C", "C", "C", "C", "C", "C", "C", "C", "C", "C", "C", "C", "C", "C", "C", "C", "C", "C", "C", "C", "C", "C", "C", "C", "C", "C", "C", "C", "C", "C", "C", "C", "C", "C", "C", "C", "C", "C", "C", "C", "C", "C", "C", "C", "C", "C", "C", "C", "C", "C", "C", "C", "C", "C", "C", "C", "C", "C", "C", "C", "Ge", "Sr", "Sr", "Ge", "Ge", "Sr", "Sr", "Ge", "Ge", "Sr", "Sr", "Ge"], "cartesian_positions_angstrom": [[-2.507, -4.058, -12.881], [-5.037, -1.844, -11.658], [-5.032, -5.84, -11.409], [-2.521, -3.72, -10.339], [-2.518, -1.256, -10.298], [-4.054, -1.249, -8.878], [-5.911, -3.784, -8.862], [-0.978, -1.253, -8.882], [-4.158, -3.786, -8.859], [-5.764, -6.302, -8.734], [-4.309, -6.302, -8.738], [-1.175, -2.516, -8.036], [-3.859, -2.515, -8.035], [-6.201, -5.032, -8.017], [-3.87, -5.037, -8.017], [-1.268, -0.002, -8.028], [-6.287, -7.553, -8.023], [-2.517, -5.041, -7.206], [-2.516, -2.533, -7.188], [-2.52, -7.476, -7.132], [-2.517, -0.088, -7.077], [-5.035, -2.506, -7.059], [-5.035, -5.01, -7.014], [-2.519, -3.782, -6.283], [-2.515, -6.269, -6.244], [-2.517, -1.297, -6.225], [-5.034, -1.233, -6.224], [-5.035, -6.31, -6.202], [-5.034, -3.766, -6.175], [-3.766, -3.77, -5.334], [-3.773, -6.292, -5.336], [-3.777, -1.264, -5.337], [-6.295, -6.291, -5.335], [-1.257, -1.265, -5.337], [-1.269, -3.772, -5.339], [-3.775, -7.556, -4.451], [-3.777, -0.002, -4.45], [-3.776, -5.033, -4.448], [-6.297, -5.031, -4.447], [-3.773, -2.514, -4.444], [-1.262, -2.518, -4.446], [-5.036, -5.036, -3.561], [-5.036, -2.518, -3.561], [-2.518, -5.036, -3.561], [-2.518, -2.518, -3.561], [-2.518, 0.0, -3.561], [0.0, 0.0, -3.561], [-5.036, -3.777, -2.67], [-5.036, -1.259, -2.67], [-2.518, -3.777, -2.67], [-2.518, -1.259, -2.67], [-5.036, -6.294, -2.67], [-2.518, -6.294, -2.67], [-3.777, -6.294, -1.78], [-3.777, -3.777, -1.78], [-6.294, -6.294, -1.78], [-6.294, -3.777, -1.78], [-1.259, -1.259, -1.78], [-3.777, -1.259, -1.78], [-3.777, -5.036, -0.89], [-3.777, -2.518, -0.89], [-6.294, -5.036, -0.89], [-1.259, -2.518, -0.89], [-1.259, 0.0, -0.89], [-3.777, 0.0, -0.89], [-2.518, -7.553, 0.0], [-2.518, -5.036, 0.0], [-5.036, -7.553, 0.0], [-5.036, -5.036, 0.0], [-5.036, -2.518, 0.0], [-2.518, -2.518, 0.0], [-2.518, -6.294, 0.89], [-2.518, -3.777, 0.89], [-5.036, -6.294, 0.89], [-5.036, -3.777, 0.89], [-5.036, -1.259, 0.89], [-2.518, -1.259, 0.89], [-3.777, -1.259, 1.78], [-6.294, -6.294, 1.78], [-1.259, -1.259, 1.78], [-3.777, -6.294, 1.78], [-3.777, -3.777, 1.78], [-1.259, -3.777, 1.78], [-6.294, -7.553, 2.67], [-6.294, -5.036, 2.67], [-3.777, -7.553, 2.67], [-3.777, -5.036, 2.67], [-3.777, -2.518, 2.67], [-1.259, -2.518, 2.67], [-2.518, -2.518, 3.561], [-5.036, -7.553, 3.561], [-5.036, -2.518, 3.561], [-2.518, -7.553, 3.561], [-2.518, -5.036, 3.561], [-5.036, -5.036, 3.561], [-2.522, -1.264, 4.412], [-5.041, -1.263, 4.426], [-5.031, -6.292, 4.45], [-2.517, -6.287, 4.45], [-5.033, -3.777, 4.47], [-2.524, -3.773, 4.478], [-3.766, -1.285, 5.272], [-1.28, -1.235, 5.307], [-6.293, -6.293, 5.312], [-6.279, -3.763, 5.355], [-3.772, -6.286, 5.367], [-3.799, -3.795, 5.403], [-3.767, -0.098, 6.133], [-6.292, -5.016, 6.234], [-1.26, -2.415, 6.243], [-1.268, -0.009, 6.252], [-3.787, -2.472, 6.265], [-3.785, -5.072, 6.349], [-5.088, -7.537, 7.025], [-4.974, -0.126, 7.03], [-2.509, -2.58, 7.061], [-5.044, -2.163, 7.112], [-2.472, -5.066, 7.18], [-5.09, -5.11, 7.21], [-5.538, -6.447, 7.85], [-7.054, -6.49, 7.939], [-2.412, -3.672, 8.023], [-5.512, -3.542, 8.509], [-3.356, -1.299, 9.394], [-3.282, -5.352, 9.9], [-5.556, -3.375, 11.178], [-0.676, -0.742, 11.74], [-5.686, -6.384, 12.949], [-3.1, -2.665, 13.1], [-0.619, -0.788, 14.367], [-3.145, -5.653, 14.985], [-5.652, -3.742, 16.213], [-5.658, -7.604, 16.444], [-3.144, -5.717, 17.589]]}, "structure_relaxed_in_r2scan": {"lattice_angstrom": [[-5.035, 0.0, 0.0], [-2.518, -7.553, 0.0], [-0.613, 0.872, 31.027]], "species": ["Ge", "Sr", "Sr", "Ge", "Ge", "C", "C", "C", "C", "C", "C", "C", "C", "C", "C", "C", "C", "C", "C", "C", "C", "C", "C", "C", "C", "C", "C", "C", "C", "C", "C", "C", "C", "C", "C", "C", "C", "C", "C", "C", "C", "C", "C", "C", "C", "C", "C", "C", "C", "C", "C", "C", "C", "C", "C", "C", "C", "C", "C", "C", "C", "C", "C", "C", "C", "C", "C", "C", "C", "C", "C", "C", "C", "C", "C", "C", "C", "C", "C", "C", "C", "C", "C", "C", "C", "C", "C", "C", "C", "C", "C", "C", "C", "C", "C", "C", "C", "C", "C", "C", "C", "C", "C", "C", "C", "C", "C", "C", "C", "C", "C", "C", "C", "C", "C", "C", "C", "C", "C", "C", "C", "C", "Ge", "Sr", "Sr", "Ge", "Ge", "Sr", "Sr", "Ge", "Ge", "Sr", "Sr", "Ge"], "cartesian_positions_angstrom": [[-2.519, -4.036, -12.878], [-5.038, -1.898, -11.586], [-5.039, -5.817, -11.37], [-2.521, -3.729, -10.329], [-2.52, -1.229, -10.303], [-4.05, -1.254, -8.872], [-5.946, -3.787, -8.874], [-0.989, -1.251, -8.871], [-4.126, -3.786, -8.871], [-5.788, -6.311, -8.773], [-4.288, -6.306, -8.771], [-1.179, -2.518, -8.039], [-3.858, -2.521, -8.038], [-6.204, -5.04, -8.034], [-3.868, -5.037, -8.035], [-1.268, -0.004, -8.031], [-6.288, -7.562, -8.031], [-2.518, -5.04, -7.209], [-2.519, -2.531, -7.187], [-2.518, -7.491, -7.138], [-2.519, -0.082, -7.096], [-5.036, -2.515, -7.064], [-5.035, -5.021, -7.036], [-2.514, -3.78, -6.282], [-2.515, -6.274, -6.253], [-2.519, -1.295, -6.228], [-5.035, -1.242, -6.23], [-5.035, -6.318, -6.214], [-5.036, -3.771, -6.187], [-3.767, -3.777, -5.342], [-3.773, -6.294, -5.341], [-3.78, -1.268, -5.339], [-6.295, -6.295, -5.34], [-1.257, -1.264, -5.34], [-1.267, -3.773, -5.337], [-3.774, -7.556, -4.453], [-3.779, -0.005, -4.453], [-3.769, -5.035, -4.451], [-6.301, -5.035, -4.452], [-3.772, -2.522, -4.447], [-1.263, -2.517, -4.447], [-5.036, -5.036, -3.561], [-5.036, -2.518, -3.561], [-2.518, -5.036, -3.561], [-2.518, -2.518, -3.561], [-2.518, 0.0, -3.561], [0.0, 0.0, -3.561], [-5.036, -3.777, -2.67], [-5.036, -1.259, -2.67], [-2.518, -3.777, -2.67], [-2.518, -1.259, -2.67], [-5.036, -6.294, -2.67], [-2.518, -6.294, -2.67], [-3.777, -6.294, -1.78], [-3.777, -3.777, -1.78], [-6.294, -6.294, -1.78], [-6.294, -3.777, -1.78], [-1.259, -1.259, -1.78], [-3.777, -1.259, -1.78], [-3.777, -5.036, -0.89], [-3.777, -2.518, -0.89], [-6.294, -5.036, -0.89], [-1.259, -2.518, -0.89], [-1.259, 0.0, -0.89], [-3.777, 0.0, -0.89], [-2.518, -7.553, 0.0], [-2.518, -5.036, 0.0], [-5.036, -7.553, 0.0], [-5.036, -5.036, 0.0], [-5.036, -2.518, 0.0], [-2.518, -2.518, 0.0], [-2.518, -6.294, 0.89], [-2.518, -3.777, 0.89], [-5.036, -6.294, 0.89], [-5.036, -3.777, 0.89], [-5.036, -1.259, 0.89], [-2.518, -1.259, 0.89], [-3.777, -1.259, 1.78], [-6.294, -6.294, 1.78], [-1.259, -1.259, 1.78], [-3.777, -6.294, 1.78], [-3.777, -3.777, 1.78], [-1.259, -3.777, 1.78], [-6.294, -7.553, 2.67], [-6.294, -5.036, 2.67], [-3.777, -7.553, 2.67], [-3.777, -5.036, 2.67], [-3.777, -2.518, 2.67], [-1.259, -2.518, 2.67], [-2.518, -2.518, 3.561], [-5.036, -7.553, 3.561], [-5.036, -2.518, 3.561], [-2.518, -7.553, 3.561], [-2.518, -5.036, 3.561], [-5.036, -5.036, 3.561], [-2.514, -1.263, 4.415], [-5.039, -1.262, 4.423], [-5.026, -6.289, 4.457], [-2.52, -6.288, 4.454], [-5.032, -3.779, 4.473], [-2.519, -3.774, 4.487], [-3.765, -1.276, 5.268], [-1.271, -1.238, 5.305], [-6.291, -6.297, 5.317], [-6.274, -3.766, 5.371], [-3.77, -6.295, 5.37], [-3.8, -3.787, 5.407], [-3.77, -0.088, 6.136], [-6.286, -5.031, 6.254], [-1.253, -2.419, 6.237], [-1.255, -0.016, 6.252], [-3.784, -2.465, 6.258], [-3.781, -5.078, 6.346], [-5.082, -7.554, 7.025], [-4.972, -0.127, 7.034], [-2.509, -2.542, 7.058], [-5.041, -2.154, 7.109], [-2.473, -5.072, 7.181], [-5.071, -5.142, 7.225], [-5.495, -6.474, 7.909], [-7.065, -6.497, 7.957], [-2.395, -3.665, 8.018], [-5.502, -3.539, 8.501], [-3.348, -1.308, 9.38], [-3.349, -5.385, 9.81], [-5.592, -3.426, 11.126], [-0.685, -0.838, 11.723], [-5.69, -6.402, 12.86], [-3.125, -2.728, 13.08], [-0.63, -0.787, 14.33], [-3.146, -5.724, 14.898], [-5.648, -3.795, 16.167], [-5.656, -7.656, 16.467], [-3.136, -5.728, 17.488]]}}], "notes_on_the_results": {"notes": ["the search could add or remove atoms at the chemical potentials given, as if from a reservoir, and the interface energy includes what that gained; had the two crystals been their only source, with pure elements left over, the same cells would give 4.36 J/m², or less if those elements reacted in turn"]}, "run_times": ["structure search with the learned potential PET-MAD (134 atoms): 587 s on 16 vCPUs (Intel Xeon).", "r²SCAN relaxation in our DFT code (134 atoms): 200 s on 16 vCPUs (AMD EPYC).", "r²SCAN single point in our DFT code (134 atoms): 188 s on 16 vCPUs (AMD EPYC)."]}